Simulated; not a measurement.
{"material": "amorphous Al₆₃Si₃₇ oxide", "family": "silicate glasses and oxynitrides", "design": {"base": "Al", "second": "Si", "second_percent": 37, "third": null, "third_percent": 0, "fourth": null, "fourth_percent": 0, "nitrogen": 0}, "nominal_atomic_percent": {"Al": 23.46, "O": 62.76, "Si": 13.78}, "method": "One cell of this glass, which learned potentials quenched from the melt and DFT then relaxed. One cell's values scatter about the glass's. Springs kept the hot anions from pairing. So fast a quench leaves more disorder than a real glass has, and the composition may really crystallise or unmix. VASP then calculated the cells in r²SCAN+rVV10 at one k-point, without spin. A cell counts as relaxed if no force is over 0.15 eV/Å. A learned potential proposes how the ions follow a strain or a field, and directions in which it slides are pinned. That can leave one cell's modulus a fifth too high. The moduli are Voigt's averages, an upper bound. Neighbours are counted within 1.32 times the cation's usual distance to its three nearest anions, and their means are over the cations. The mean bond length averages each kind of bond's median. The formation energy is from the elements' crystals and molecules, whose runs had their own cutoff and k-meshes, with no correction. The electrons' responses are plain r²SCAN's. The spectrum is of independent electrons on a finer mesh, with the empty bands raised by HSE06's shift. Tauc's line is fitted where α is 30,000 to 200,000 per cm, and no gap is given where it ends well below the cells' lowest transitions. The index is at 633 nm, from ε∞ in a finite field, with that spectrum's dispersion.", "check_against_measurements": {"summary": "Against measurements on dense films and bulk glasses of oxides and oxynitrides, this method's mean error, and its root-mean-square error in a change, were: density 1% low and 5% (45 cases); Young's modulus 18% low and 21% (29 cases); index 1% high and 3% (34 cases); dielectric constant κ 3% low and 37% (76 cases); Tauc gap 13% low and 23% (31 cases, and 1 with no value). Over amorphous materials of all sorts, they were 1% high and 2% for 50 bond lengths, and 1% high and 13% for 53 coordination numbers. No formation energy or thermal conductivity was compared.", "properties": {"density": {"bar": "met", "least_change_taken_as_resolved": "12%"}, "Young's modulus": {"bar": "missed, with an error in a change of 21% (23% among films), against a bar of 11% and 64% for predicting no change", "least_change_taken_as_resolved": "26%"}, "refractive index": {"bar": "missed, with an error in a change of 4.1% among films, against a bar of 3.5% and 19% for predicting no change", "least_change_taken_as_resolved": "7%"}, "dielectric constant κ": {"bar": "missed, with an error in a change of 37% (45% among films), against a bar of 15% and 90% for predicting no change", "least_change_taken_as_resolved": "57%"}, "Tauc gap": {"bar": "missed, with an error in a change of 23%, against a bar of 9% and 39% for predicting no change", "least_change_taken_as_resolved": "26%"}, "mean bond length": {"bar": "missed, with an error in a change of 2.7% among films, against a bar of 2% and 22% for predicting no change", "least_change_taken_as_resolved": "4%"}, "mean coordination number": {"bar": "missed, with an error in a change of 13% (15% among films), against a bar of 10% and 69% for predicting no change", "least_change_taken_as_resolved": "17%"}}}, "atoms_in_the_cell": {"Al": 24, "O": 64, "Si": 14}, "density_g_per_cm3": 2.755, "youngs_modulus_gpa": 97.135, "mean_coordination": 4.158, "mean_bond_length_angstrom": 1.729, "formation_energy_ev_per_atom": -3.093, "static_dielectric_constant": 6.825, "refractive_index": 1.591, "tauc_gap_ev": 6.08, "bulk_modulus_gpa": 68.731, "shear_modulus_gpa": 38.41, "electronic_dielectric_constant": 2.499, "hse06_gap_between_levels_at_gamma_ev": 5.674, "failures": [], "structure_from_the_learned_potential": {"cubic_cell_side_angstrom": 10.782, "positions_angstrom": {"Al": [[0.99, 8.905, 7.976], [9.195, 1.541, 3.45], [2.23, 3.901, 2.155], [3.108, 10.778, 8.515], [4.837, 3.847, 0.455], [0.601, 0.889, 9.667], [5.57, 8.104, 4.86], [3.915, 7.818, 7.523], [10.495, 3.966, 9.619], [1.942, 3.076, 7.865], [2.244, 10.343, 3.693], [6.432, 1.755, 1.653], [1.265, 4.695, 4.736], [3.677, 6.301, 0.451], [1.304, 7.466, 0.882], [1.733, 6.175, 8.553], [4.527, 4.965, 8.356], [2.928, 7.435, 3.655], [8.247, 7.484, 5.778], [8.21, 3.575, 1.233], [7.797, 1.973, 9.696], [5.045, 8.865, 1.735], [3.251, 0.782, 0.796], [0.727, 7.821, 5.369]], "O": [[3.333, 6.142, 7.803], [0.515, 2.416, 8.868], [0.796, 4.67, 2.917], [10.725, 1.043, 0.455], [4.283, 1.995, 5.112], [7.903, 0.378, 6.447], [8.803, 0.921, 8.778], [4.178, 8.12, 5.86], [7.02, 0.846, 0.2], [1.552, 0.721, 4.759], [4.39, 2.173, 10.696], [9.749, 7.834, 9.556], [2.747, 7.151, 1.872], [0.837, 9.543, 6.355], [3.962, 10.425, 3.936], [7.375, 6.685, 9.892], [2.345, 0.567, 9.993], [6.358, 0.548, 4.386], [9.824, 7.595, 5.126], [10.421, 1.031, 6.588], [0.714, 8.999, 0.44], [5.259, 7.702, 8.57], [3.595, 4.696, 1.389], [0.089, 10.027, 9.047], [4.168, 10.12, 0.968], [2.18, 6.726, 10.237], [6.699, 9.219, 10.01], [7.867, 4.744, 5.641], [7.16, 8.972, 5.174], [9.002, 4.8, 2.084], [8.849, 2.939, 7.216], [8.81, 2.564, 4.731], [8.959, 9.811, 0.38], [4.678, 5.173, 10.083], [10.781, 1.92, 2.911], [2.799, 3.861, 3.854], [10.702, 6.729, 1.545], [5.115, 7.487, 0.466], [10.565, 4.381, 5.603], [1.758, 8.707, 4.038], [2.452, 3.711, 6.191], [1.269, 4.55, 8.609], [2.159, 2.327, 1.383], [8.87, 10.694, 3.976], [6.413, 3.495, 1.089], [1.866, 6.397, 4.779], [2.088, 0.962, 7.361], [1.878, 0.103, 2.063], [4.683, 0.636, 8.466], [2.774, 9.08, 8.223], [8.848, 3.172, 10.426], [5.954, 5.089, 7.439], [8.286, 7.204, 7.472], [3.806, 3.211, 8.365], [6.687, 9.549, 1.833], [4.708, 7.936, 3.298], [5.027, 4.483, 5.15], [4.935, 1.635, 2.525], [6.333, 2.663, 9.025], [0.919, 7.274, 7.432], [0.381, 4.332, 0.487], [9.545, 5.333, 9.013], [8.058, 2.064, 2.214], [6.564, 6.681, 5.274]], "Si": [[8.724, 6.687, 8.924], [6.334, 5.167, 5.904], [7.365, 10.011, 0.451], [4.86, 0.948, 4.011], [8.969, 1.308, 7.226], [4.854, 2.09, 9.071], [6.124, 7.715, 9.886], [10.513, 5.168, 1.734], [0.842, 1.338, 1.726], [1.032, 0.39, 6.197], [3.724, 3.494, 5.136], [10.174, 9.152, 10.36], [7.643, 10.55, 4.975], [9.109, 3.705, 5.772]]}}, "structure_relaxed_by_dft": {"cubic_cell_side_angstrom": 10.756, "positions_angstrom": {"Al": [[0.966, 8.872, 7.956], [9.176, 1.545, 3.442], [2.196, 3.9, 2.135], [3.102, 10.74, 8.498], [4.814, 3.844, 0.461], [0.601, 0.89, 9.643], [5.55, 8.096, 4.847], [3.906, 7.802, 7.514], [10.487, 3.956, 9.611], [1.937, 3.059, 7.845], [2.237, 10.313, 3.685], [6.405, 1.758, 1.649], [1.274, 4.677, 4.737], [3.664, 6.288, 0.445], [1.301, 7.461, 0.861], [1.726, 6.158, 8.521], [4.509, 4.945, 8.326], [2.911, 7.405, 3.634], [8.216, 7.456, 5.746], [8.186, 3.574, 1.242], [7.791, 1.977, 9.676], [5.029, 8.839, 1.736], [3.254, 0.787, 0.791], [0.726, 7.791, 5.358]], "O": [[3.323, 6.125, 7.764], [0.501, 2.411, 8.843], [0.788, 4.687, 2.931], [10.694, 1.043, 0.453], [4.286, 1.98, 5.122], [7.882, 0.36, 6.439], [8.784, 0.906, 8.768], [4.176, 8.137, 5.863], [6.999, 0.854, 0.199], [1.553, 0.73, 4.741], [4.392, 2.162, 10.669], [9.738, 7.829, 9.51], [2.731, 7.135, 1.858], [0.824, 9.516, 6.335], [3.955, 10.389, 3.935], [7.371, 6.663, 9.88], [2.343, 0.575, 9.968], [6.361, 0.549, 4.358], [9.796, 7.56, 5.1], [10.39, 1.04, 6.559], [0.723, 8.997, 0.427], [5.244, 7.666, 8.557], [3.574, 4.694, 1.39], [0.084, 10.018, 9.015], [4.163, 10.095, 0.961], [2.171, 6.716, 10.198], [6.686, 9.196, 9.987], [7.857, 4.746, 5.616], [7.148, 8.944, 5.152], [8.971, 4.804, 2.091], [8.815, 2.934, 7.214], [8.78, 2.552, 4.731], [8.936, 9.794, 0.391], [4.651, 5.157, 10.05], [0.001, 1.942, 2.901], [2.782, 3.825, 3.832], [10.664, 6.733, 1.522], [5.104, 7.463, 0.473], [10.554, 4.35, 5.611], [1.742, 8.679, 4.023], [2.444, 3.699, 6.175], [1.29, 4.53, 8.613], [2.163, 2.319, 1.369], [8.876, 10.668, 3.969], [6.395, 3.497, 1.084], [1.879, 6.377, 4.778], [2.077, 0.953, 7.352], [1.874, 0.1, 2.06], [4.681, 0.615, 8.439], [2.752, 9.047, 8.21], [8.839, 3.172, 10.414], [5.939, 5.05, 7.416], [8.259, 7.178, 7.444], [3.799, 3.192, 8.337], [6.667, 9.531, 1.842], [4.687, 7.909, 3.291], [5.013, 4.476, 5.111], [4.91, 1.64, 2.523], [6.331, 2.651, 8.991], [0.907, 7.244, 7.393], [0.401, 4.316, 0.515], [9.546, 5.323, 9.0], [8.032, 2.063, 2.216], [6.533, 6.669, 5.265]], "Si": [[8.71, 6.669, 8.896], [6.317, 5.151, 5.882], [7.341, 9.994, 0.457], [4.853, 0.942, 4.008], [8.944, 1.301, 7.216], [4.853, 2.074, 9.04], [6.113, 7.688, 9.872], [10.485, 5.174, 1.745], [0.841, 1.337, 1.722], [1.026, 0.391, 6.178], [3.714, 3.478, 5.117], [10.148, 9.147, 10.331], [7.637, 10.517, 4.959], [9.088, 3.696, 5.77]]}}, "run_times": ["melt and quench on the learned potential PET-MAD-S 1.6 (with VASP's single points, to correct its pressure), 6 runs (102 atoms): 2,758 to 7,194 s each on 4 vCPUs (AMD EPYC, Intel Xeon).", "r²SCAN+rVV10 relaxation in VASP, 6 runs (102 atoms): 183 to 449 s each on 16 vCPUs (AMD EPYC, Intel Xeon).", "r²SCAN response to a field in VASP, 4 runs (102 atoms): 922 to 1,826 s each on 16 vCPUs (AMD EPYC).", "r²SCAN+rVV10 force constants in VASP, 4 runs (102 atoms): 426 to 486 s each on 16 vCPUs (AMD EPYC, Intel Xeon).", "r²SCAN+rVV10 elastic constants in VASP, 6 runs (102 atoms): 752 to 1,011 s each on 16 vCPUs (AMD EPYC).", "HSE06 levels in VASP, 4 runs (102 atoms): 116 to 125 s each on 16 vCPUs (AMD EPYC).", "r²SCAN optical spectrum in VASP, 4 runs (102 atoms): 314 to 510 s each on 16 vCPUs (AMD EPYC, Intel Xeon)."]}